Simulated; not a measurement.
{"formula": "Sc6Pd5Sn", "space_group": "Cmmm", "property": "electric field gradients and quadrupole couplings", "method": {"name": "r²SCAN", "program": "our DFT code", "known_error": "In our tests on 74 crystals, 83 quadrupole couplings of various elements lay typically 10% from the measured ones, and within 25% four times in five, though small ones can be far off."}, "notes": ["The gradients are for atoms at rest. Vzz is the tensor's principal value of largest size. A coupling is the size of eQVzz/h, for the isotope's tabulated quadrupole moment Q (Stone, IAEA, INDC(NDS)-0833, 2021). A site's number counts its element's sites in the structure's order.", "Spin–orbit coupling is left out, which can move the gradients at and beside Sn. In our tests it moved some heavy elements' by next to nothing, and Bi's in Bi₂Se₃ by over half."], "caution": "Some of these results are doubtful; see the notes after them.", "structure": {"cell": {"a": 4.726, "b": 14.188, "c": 6.675}, "sites": [["Sc", "4k", 0, 0, 0.2347], ["Sc", "8n", 0, 0.3272, 0.2456], ["Pd", "2b", 0.5, 0, 0], ["Pd", "4i", 0, 0.166, 0], ["Pd", "4j", 0, 0.1577, 0.5], ["Sn", "2c", 0.5, 0, 0.5]], "relaxed_in": "r²SCAN", "starting_structure": "a calculated one from the Alexandria database"}, "values": {"sites": {"Sc1": {"Vzz_1e21_V_per_m2": -0.54, "asymmetry": 0.79, "Vzz_axis": "along b", "isotope": "45Sc", "quadrupole_coupling_size_MHz": 2.86, "highest_NQR_line_MHz": 0.572}, "Sc2": {"Vzz_1e21_V_per_m2": 0.35, "asymmetry": 0.21, "Vzz_axis": "towards a neighbouring Pd", "isotope": "45Sc", "quadrupole_coupling_size_MHz": 1.89, "highest_NQR_line_MHz": 0.402}, "Pd1": {"Vzz_1e21_V_per_m2": 3.03, "asymmetry": 0.38, "isotope": "105Pd", "quadrupole_coupling_size_MHz": 48.4, "highest_NQR_line_MHz": 14.1}, "Pd2": {"Vzz_1e21_V_per_m2": -2.11, "asymmetry": 0.04, "isotope": "105Pd", "quadrupole_coupling_size_MHz": 33.7, "highest_NQR_line_MHz": 10.1}, "Pd3": {"Vzz_1e21_V_per_m2": -0.53, "asymmetry": 0.92, "isotope": "105Pd", "quadrupole_coupling_size_MHz": 8.44, "highest_NQR_line_MHz": 2.26}, "Sn": {"Vzz_1e21_V_per_m2": 1.92, "asymmetry": 0.03}}}, "ground_state": {"method": "r²SCAN", "program": "our DFT code", "energy_above_hull_meV_per_atom": 35, "magnetic_order": "none"}, "notes_on_the_results": {"notes": ["At Sc2, a coarser mesh of k-points changes the gradient by 9%.", "The gradient at Pd1, Pd2 and Pd3 is what is left of large parts that cancel. In our repeats of gradients over 0.3 × 10²¹ V/m² that passed our other checks, our DFT code's and VASP's sizes differed by over a quarter at 3 of 36 sites of Pd and 12 of 55 of Pt.", "At Pd1, Pd2, Pd3 and Sn, a coarser mesh of k-points may change the gradient by up to a quarter, or by 0.04 × 10²¹ V/m² where it is small.", "Where the asymmetry is near 1, Vzz's sign and axis say little."]}, "run_times": {"this_property": ["Our DFT code, r²SCAN single point with electric field gradients (12 atoms, 900 k-points): 25 s on 16 vCPUs (AMD EPYC).", "Our DFT code, r²SCAN single point with electric field gradients (12 atoms, 384 k-points): 34 s on 4 vCPUs (AMD EPYC).", "Together these used 8.9 vCPU-minutes."]}}